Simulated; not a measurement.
{"formula": "Ba3AlSe4Cl", "space_group": "Pnma", "property": "band gap under pressure", "method": {"name": "r²SCAN+rVV10, from cells of slightly less and more volume with the shape and atoms relaxed, at 0 K", "program": "dft", "known_error": "In our tests of r²SCAN on nine mostly stiff crystals without moments, the gap's dE/d ln V was on average 1.0 eV from the measured one and its dE/dP 7 meV per GPa, though a soft crystal's error per GPa can be many times that."}, "notes": ["The remaining notes are on the crystal's structure and ground state.", "The gap in r²SCAN+rVV10 is typically 20 to 30% too narrow, by our tests."], "caution": "Some of these results are doubtful; see the notes after them.", "structure": {"cell": {"a": 12.671, "b": 9.872, "c": 8.732}, "sites": [["Ba", "4c", 0.0107, 0.25, 0.085], ["Ba", "8d", 0.1699, 0.0203, 0.5814], ["Al", "4c", 0.392, 0.25, 0.8132], ["Se", "4c", 0.2089, 0.25, 0.8654], ["Se", "4c", 0.4933, 0.25, 0.0399], ["Se", "8d", 0.0744, 0.5451, 0.1888], ["Cl", "4c", 0.2702, 0.25, 0.3386]], "relaxed_in": "r²SCAN+rVV10", "starting_structure": "a measured one from the Crystallography Open Database"}, "values": {"gap_slope_with_pressure_meV_per_GPa": 1.9, "gap_slope_with_log_volume_eV": -0.07, "least_direct_gap_slope_with_log_volume_eV": -0.26, "hydrostatic_bulk_modulus_GPa": 39.1}, "ground_state": {"method": "r²SCAN+rVV10", "program": "dft", "energy_above_hull_meV_per_atom": 0, "band_gap_eV": 3.26, "magnetic_order": "none"}, "notes_on_the_results": {"notes": ["With 2% less and more volume (steps of 0.02 in ln V), and the shape and atoms relaxed, the pressure changes by +0.82 and −0.75 GPa, which is a bulk modulus of 39.1 GPa. Each 1% of volume changes a by 0.40%, b by 0.22% and c by 0.38%.", "The r²SCAN+rVV10 gap changes by +1 meV when squeezed and by −2 meV when stretched, so dE/d ln V is −0.07 eV and dE/dP is 1.9 meV per GPa.", "The least direct gap changes by +4 meV when squeezed and by −6 meV when stretched, so its dE/d ln V is −0.26 eV and its dE/dP is 6.7 meV per GPa.", "A slope of under 1 eV in the volume is within the method's error, so even its sign is unsure."]}, "run_times": {"this_property": ["r²SCAN+rVV10 relaxation in a fixed cell, 6 runs (36 atoms, 36 k-points): from 40 s (3 steps) to 88 s (4 steps) on 16 vCPUs (Intel Xeon), summing to 6.0 min.", "r²SCAN+rVV10 single point with band energies, 3 runs (36 atoms, 12 k-points, bands at 21 k-points): 13 to 40 s each on 16 vCPUs, summing to 71 s.", "Together these used 1.9 vCPU-hours."]}}